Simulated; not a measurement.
{"formula": "AlPO4", "space_group": "P3_121", "property": "Bader charges", "method": {"name": "r²SCAN, with Bader's analysis of the density", "program": "our DFT code", "known_error": "In our tests on over 100 crystals, our DFT code's and VASP's mean charges of an element differed by 0.01 e in the median, and by about 0.3 e at most, in perchlorates, where our DFT code's match a calculation with all the electrons."}, "notes": ["A Bader charge is not an oxidation state: in a salt it's usually smaller, and in an alloy it also counts how the atoms share the space.", "Our own script averages the atoms' charges, and gives any maximum of the density on a bond between two like atoms of a non-metal or metalloid to those atoms.", "The remaining notes are on the crystal's structure and ground state.", "The gap in r²SCAN is typically 20 to 30% too narrow, by our tests."], "values": {"mean_charges_e": {"Al": 2.6, "P": 3.94, "O": -1.64}, "mean_basin_volumes_Å3": {"Al": 3.5, "P": 2.6, "O": 17.9}}, "structure": {"cell": {"a": 4.95, "c": 10.968}, "sites": [["Al", "3a", 0.4656, 0, "1/3"], ["P", "3b", 0.4656, 0, "5/6"], ["O", "6c", 0.1224, 0.7063, 0.2696], ["O", "6c", 0.1551, 0.7409, 0.7835]], "relaxed_in": "r²SCAN", "starting_structure": "a measured one from the Crystallography Open Database"}, "ground_state": {"method": "r²SCAN", "program": "our DFT code", "energy_above_hull_meV_per_atom": 0, "magnetic_order": "none"}, "run_times": {"this_property": ["Our DFT code, r²SCAN single point with Bader charges (18 atoms, 243 k-points): 18 s on 4 vCPUs (AMD EPYC)."]}}